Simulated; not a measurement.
{"formula": "RhGa4Al", "space_group": "I4/mcm", "property": "phonon-limited electrical resistivity", "method": {"name": "Harmonic phonons and their coupling to the electrons by linear response in r²SCAN, without spin–orbit coupling, and then the Boltzmann equation, whose result our own script scales to the converged plasma energy", "program": "dft", "known_error": "In our tests it gave 0.35 to 1.6 times the measured resistivities of 37 compounds, and typically 0.85 times."}, "notes": ["The mesh of phonons stands for a supercell 13 Å wide. The electrons' smearing of 0.4 eV, with which the phonons were calculated, can hide a weak charge-density wave. For the sums over the Fermi surface, the phonons and their coupling were interpolated onto a much denser mesh.", "The resistivity that is given without an axis is the inverse of the conductivity's mean over directions, the mean free path is a mean too, and the plasma energy a root mean square.", "The mean free path isn't scaled to the converged plasma energy, and its convergence with the mesh for the Fermi surface wasn't checked. With an eighth of the points on the mesh for the Fermi surface, the resistivity comes out within 1%, and the wire's differs by under 1%. The full mesh's density of states is within 3% of the converged one. The phonons' own mesh wasn't refined.", "In our tests on 20 superconductors, λ in r²SCAN was typically 1.5 times the value inferred from experiment."], "values": {"resistivity_300K_microohm_cm": 57, "resistivity_by_axis_300K_microohm_cm": {"a": 77, "c": 38}, "resistivity_rise_300K_percent_per_K": 0.35, "resistivity_77K_microohm_cm": 10, "resistivity_of_8nm_wire_along_best_of_three_axes_300K_microohm_cm": 48, "current_weighted_mean_free_path_300K_nm": 3.1, "drude_lifetime_300K_fs": 5.1, "electronic_thermal_conductivity_by_wiedemann_franz_300K_W_per_m_K": 13, "plasma_energy_eV": 4.1, "plasma_energy_by_axis_eV": {"a": 3.6, "c": 5.0}, "root_mean_square_fermi_speed_1e6_m_per_s": 0.52, "states_of_both_spins_at_fermi_level_per_eV_per_atom": 0.39, "electron_phonon_coupling_lambda": 0.84, "transport_electron_phonon_coupling": 0.83, "phonon_energy_below_which_half_of_the_transport_coupling_lies_meV": 14, "phonon_energy_below_which_half_of_the_resistivity_at_77K_lies_meV": 12}, "structure": {"cell": {"a": 6.41, "c": 9.614}, "sites": [["Rh", "4a", 0, 0, 0.25], ["Ga", "16l", 0.1502, 0.6502, 0.1418], ["Al", "4c", 0, 0, 0]], "relaxed_in": "r²SCAN", "starting_structure": "a guess, made by putting other elements into another crystal's structure, and relaxing or resizing it with learned potentials"}, "ground_state": {"method": "r²SCAN", "program": "dft", "energy_above_hull_meV_per_atom": 27, "magnetic_order": "none"}, "notes_on_the_results": {"notes": ["In μΩ cm, the resistivity is 1207 times the transport coupling, λ_tr, over the square of the plasma energy in eV, times 0.97 for how fully 300 K excites the phonons, and times 1.00 for the rest: the current favours the states that scatter least, and the bands change within kT of the Fermi level. The rise with temperature and the value at 77 K are by Ziman's formula, which at 77 K lay 10 to 80% above the full Boltzmann equation in our tests.", "The wire is a square one along c, the best of three directions at right angles, whose walls scatter every electron diffusely. Wires in other directions may differ: in our two tests on cubic metals, they gave up to 7% more in NiAl, and about twice as much in ReO₃."]}, "run_times": {"this_property": ["r²SCAN single point, 2 runs (12 atoms): 11 s (75 k-points) and 21 s (432 k-points) on 4 vCPUs (Intel Xeon).", "r²SCAN relaxation, 2 runs (12 atoms, 5 steps): 7 s (200 k-points) and 25 s (432 k-points) on 16 vCPUs (Intel Xeon).", "r²SCAN DFPT electron–phonon coupling with its ground state, Boltzmann resistivity and Eliashberg equations (12 atoms, 6×6×6 k-mesh, 2×2×2 q-mesh, 14×14×14 fine k- and q-mesh): 28 min on 60 vCPUs (Intel Xeon).", "Together these used 28 vCPU-hours."]}}